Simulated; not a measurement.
{"formula": "Fr2NaPuI6", "space_group": "Fm-3m", "property": "electric field gradients and quadrupole couplings", "method": {"name": "r²SCAN+U (U = 1 eV on Pu)", "program": "dft", "known_error": "In our tests on 74 crystals, none a known magnet or with a U, 83 quadrupole couplings lay typically 10% from the measured ones, but small ones can be far off, and in four salts with nearly degenerate d orbitals Fe's Mössbauer splittings were mostly 1.6 to 3 times too large."}, "notes": ["The gradients are for atoms at rest. Vzz is the tensor's principal value of largest size. A coupling is the size of eQVzz/h, for the isotope's tabulated quadrupole moment Q (Stone, IAEA, INDC(NDS)-0833, 2021).", "Spin–orbit coupling is left out, which can move the gradients at and beside Pu and I. In our tests it moved some heavy elements' by next to nothing, and Bi's in Bi₂Se₃ by over half.", "We haven't compared a gradient at Fr with measurement, so the known error doesn't cover it.", "The remaining notes are on the crystal's structure and ground state.", "Nearly all the compounds of Fr from which the hull is built are copies of like elements' compounds, so a missing competing phase is likelier than usual.", "With spin–orbit coupling a gap in r²SCAN+U is usually too narrow, so it needn't be nearer the real one than the gap without.", "r²SCAN+U can choose the wrong magnetic order, or give one to a crystal that really has none."], "caution": "The crystal's structure or ground state is in some doubt; see the notes after the results.", "structure": {"cell": {"a": 12.43}, "sites": [["Fr", "8c", 0.25, 0.25, 0.25], ["Na", "4a", 0, 0, 0], ["Pu", "4b", 0.5, 0.5, 0.5], ["I", "24e", 0.2516, 0, 0]], "relaxed_in": "r²SCAN+U (U = 1 eV on Pu)", "starting_structure": "a guess, made by putting other elements into another crystal's structure, with its cell estimated from like compounds, by learned potentials and a fit to DFT's volumes"}, "values": {"sites": {"Fr": {"Vzz_1e21_V_per_m2": -0.07, "asymmetry": 0.0}, "Na": {"Vzz_1e21_V_per_m2": -0.065, "asymmetry": 0.0, "isotope": "23Na", "quadrupole_coupling_size_MHz": 0.164, "highest_NQR_line_MHz": 0.082}, "Pu": {"Vzz_1e21_V_per_m2": null}, "I": {"Vzz_1e21_V_per_m2": 14.1, "asymmetry": 0.04, "Vzz_axis": "along ⟨100⟩ (along its bonds to Na and Pu)", "isotope": "127I", "quadrupole_coupling_size_MHz": 234, "highest_NQR_line_MHz": 70.1}}}, "ground_state": {"method": "r²SCAN+U", "program": "dft", "energy_above_hull_meV_per_atom": 0, "magnetic_order": "ferromagnetic", "kind_of_order_is_decided_in_this_method": false}, "notes_on_the_results": {"notes": ["In 10²¹ V/m², Vzz comes out as +4.6 (asymmetry 0.00) at Pu. That isn't given as a value, since the f shell may be partly filled, and this calculation can't be relied on for which of its orbitals are filled.", "Among the atoms of I, Vzz lies along 3 different directions.", "By Löwdin's projections, I's p orbital along the axis of Vzz holds 1.74 electrons, and the two across it 1.87 each on average. These counts move charge from anions to cations, so they compare only between sites with like neighbours, and to about 0.03 electron. In our tests an imbalance of under 0.2 electron followed the gradient poorly.", "The gradients are those of the magnetic state, whose order, uneven filling of the orbitals or slight distortion can give a site a gradient or an asymmetry that the structure's symmetry forbids. Where it makes a site's atoms differ, the largest is given. Vzz runs from +10.2 to +14.1 at I. An NQR line leaves out the hyperfine field of that order, which would split it.", "The remaining notes are on the crystal's structure and ground state.", "The ground state's moments on plutonium are the spins alone, without the orbital moments that spin–orbit coupling brings. The real moments on plutonium, and their order, may be quite different, or they may vanish.", "The magnetic order is undecided, since the lowest states are too close to rank with confidence. The spins lie 8.8 Å or more apart and hardly couple, so they would be paramagnetic at all but the lowest temperatures.", "The gap depends on the order: in r²SCAN+U and on the same k-points, another state, with opposed spins and no net moment, has a gap that is 0.11 eV wider.", "The electrons with a U may settle in several states, and this is the lowest that a search found in this cell."]}, "run_times": {"this_property": ["r²SCAN+U single point with electric field gradients (10 atoms, 108 k-points, spin-polarised): 2.2 min on 4 vCPUs (Intel Xeon).", "r²SCAN+U single point (10 atoms, 108 k-points, spin-polarised): 2.1 min on 4 vCPUs (Intel Xeon).", "Together these used 17 vCPU-minutes."]}}